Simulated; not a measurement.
{"formula": "BeAlSiO4(OH)", "space_group": "P2_1/c", "property": "the elastic constants, and the bulk, shear and Young's moduli", "method": {"name": "small strains, starting from the crystal as relaxed in RPBE", "program": "our DFT code", "run_in": "RPBE", "as_run": ["Our DFT code strained the relaxed crystal, in RPBE."], "in_general": "The cell is strained slightly along each independent direction, its atoms are relaxed, and the elastic constants are read from the stresses, in the ground state's own method and magnetic order. The moduli are Hill's means for a dense polycrystal at 0 K. They say how a perfect crystal gives at first, and nothing of when it yields or breaks. Our DFT code, VASP or ABINIT gives the forces and stresses, and our own scripts fit the constants to them. Outside our DFT code they also relax the atoms, and they correct VASP's stress for its cutoff."}, "notes": ["Our DFT code strained the relaxed crystal, in RPBE."], "structure": {"cell": {"a": 4.724, "b": 14.631, "c": 4.867, "beta": 100.5}, "sites": [["Be", "4e", 0.0443, 0.1988, 0.3252], ["Al", "4e", 0.4568, 0.5552, 0.2498], ["H", "4e", 0.5095, 0.2025, 0.4729], ["Si", "4e", 0.0369, 0.6006, 0.677], ["O", "4e", 0.0216, 0.6997, 0.8428], ["O", "4e", 0.1525, 0.6241, 0.3814], ["O", "4e", 0.2653, 0.5339, 0.8821], ["O", "4e", 0.2855, 0.0521, 0.9002], ["O", "4e", 0.3767, 0.1671, 0.3379]], "relaxed_in": "RPBE", "starting_structure": "a measured one from the Crystallography Open Database"}, "values": {"bulk_modulus_in_GPa": 136, "shear_modulus_in_GPa": 87, "Young's_modulus_in_GPa": 216}, "notes_on_the_results": {"notes": ["Elastic constants in GPa (atoms relaxed under strains of about 1%, x along a and y in the plane of a and b): C₁₁ = 250, C₁₂ = 71.8, C₁₃ = 89.2, C₂₂ = 233, C₂₃ = 73.4, C₃₃ = 281, C₄₄ = 95.3, C₅₅ = 99.4, C₆₆ = 72.9, C₁₅ = 15.0, C₂₅ = 16.7, C₃₅ = −10.5, C₄₆ = 12.8.", "A polycrystal, by Hill's mean: bulk modulus 136 GPa, shear modulus 87.4 GPa, Young's modulus 216 GPa, Poisson's ratio 0.24."]}, "run_times": {"this_calculation": ["Our DFT code, RPBE relaxation in a fixed cell for the elastic constants, 9 runs (36 atoms, 64 k-points): from 8 s (3 steps) to 46 s (6 steps) on 16 vCPUs, summing to 3.0 min."]}}